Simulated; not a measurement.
{"formula": "RbNa2TmF6", "space_group": "R3", "property": "point defect", "of": {"defect": "O on F's site", "site": ["F", "9b", 0.0112, 0.3436, 0.1335]}, "method": {"name": "HSE06 supercell at one k-point, with the atoms held where r²SCAN left them after a search in PBEsol, and corrected for its size", "program": "VASP 6.6.1, with our DFT code for the band gap and the permittivities, and pydefect 0.10.1 for the correction"}, "notes": ["Only the nearest neighbours are listed, so longer bonds may be left out.", "The remaining notes are on the crystal's structure and ground state.", "Tm is calculated as trivalent, with its 4f electrons held in the core, so their moment and levels are left out. Its PAW file is pslibrary's, regenerated with an added f projector that was set by agreement with VASP.", "Tm's empty 4f level may really lie below the conduction band, and narrow the gap.", "The gap in r²SCAN is usually too narrow, unless a real 4f level lies inside it."], "caution": "Some of these results are doubtful; see the notes after them.", "structure": {"cell": {"a": 5.939, "c": 15.835}, "sites": [["Rb", "3a", 0, 0, 0], ["Na", "3a", 0, 0, 0.2176], ["Na", "3a", 0, 0, 0.7309], ["Tm", "3a", 0, 0, 0.5267], ["F", "9b", 0.0112, 0.3436, 0.1335], ["F", "9b", 0.1182, 0.7482, 0.2845]], "relaxed_in": "r²SCAN", "starting_structure": "a calculated one from the Alexandria database"}, "values": {"host_band_gap_eV": 8.53, "stable_charges": [2, 1, 0, -1], "transition_levels": [{"charges": "+2/+1", "above_valence_band_eV": 0.93, "below_conduction_band_eV": 7.6}, {"charges": "+1/0", "above_valence_band_eV": 1.81, "below_conduction_band_eV": 6.71}, {"charges": "0/-1", "above_valence_band_eV": 4.89, "below_conduction_band_eV": 3.63}]}, "ground_state": {"method": "r²SCAN", "program": "our DFT code", "energy_above_hull_meV_per_atom": 58, "magnetic_order_without_4f_moments": "none"}, "notes_on_the_results": {"notes": ["Charges from +3 to −1 were calculated, in a supercell of 60 atoms whose images lie 10.5 Å apart. There, at one mean-value k-point, away from Γ, VASP relaxed 17 defect structures with PBEsol, and then, with r²SCAN, the best at each charge that the defect held. A relaxation stops, often at its first step in the second functional, once it is predicted to gain under 4 meV more in the first or 8 meV in the second, and that gain is counted. One that runs out of steps may have up to 50 meV left. The size correction (after Kumagai and Oba) uses a static permittivity of 4.9 to 5.9 by axis. Of two sites it is on the one that is lowest at a charge of −1, by 0.29 eV in PBEsol. Its other charges were started only there, and on another site its levels may differ.", "VASP then ran HSE06 on four of the defect's structures and on the perfect cell, with the atoms held. Those are the states that were stable in r²SCAN or might become so, and the hybrid hasn't tested any other charge. The valence-band top is the perfect cell's highest level, moved by r²SCAN's step from its k-point to the true top, and the gap of 8.5 eV is HSE06's by our DFT code. The 4f electrons of Tm are held in the core, so any band edge, level or trapping that they would bring is left out.", "As the Fermi level rises through the gap, the defect's charge goes from +2 to +1, then 0, then −1. (+2/+1) lies 0.93 eV above the valence-band top and 7.60 eV below the conduction-band bottom. (+1/0) lies 1.81 eV above the valence-band top and 6.71 eV below the conduction-band bottom. (0/−1) lies 4.89 eV above the valence-band top and 3.63 eV below the conduction-band bottom.", "Counting from the valence-band top, the study from r²SCAN's energies, in the same gap, has (+2/+1) at 0.95 eV; (+1/0) at 1.71 eV; (0/−1) at 4.76 eV.", "At a charge of −1, it has 1 Tm at 2.00 Å and 2 Na at 2.22 to 2.28 Å, where F had 1 Tm at 2.14 Å and 2 Na at 2.30 to 2.41 Å. At a charge of 0, with one unpaired electron and 94% of the atoms' spin on one O, it has 1 Tm at 2.21 Å, 2 Na at 2.36 to 2.44 Å, 1 F at 2.63 Å and 1 Rb at 2.95 Å, where F had 1 Tm at 2.14 Å, 2 Na at 2.30 to 2.41 Å, 1 F at 2.75 Å and 1 Rb at 2.92 Å. At a charge of +1, it has 1 F at 1.50 Å, 1 Tm at 2.22 Å and 1 Na at 2.47 Å, where F had 1 Tm at 2.14 Å and 2 Na at 2.30 to 2.41 Å (of which 1 Na is now 2.84 Å away), and lies 0.4 Å off the site, and one F atom has moved 0.9 Å towards the defect's site. At a charge of +2, with one unpaired electron and 82% of the atoms' spin on one O, it has 1 F at 1.39 Å and 1 Na at 2.46 Å, where F had 1 Tm at 2.14 Å and 2 Na at 2.30 to 2.41 Å (of which 1 Na is now 3.60 Å away and 1 Tm is now 2.55 Å away), and lies 1.1 Å off the site, and 2 F atoms have moved 1.0 to 1.2 Å towards the defect's site.", "At a charge of +2, HSE06 leaves a force of 1.6 eV/Å, net of any in the perfect cell, on an atom, so that state might gain up to some tenths of an eV by relaxing.", "In the study in r²SCAN, the last hole at a charge of +2 and +1 is bound hardly more deeply, if at all, than one that traps itself in the perfect crystal, which gains 1.99 eV with its self-interaction avoided. So it may belong or pass to the host, and those charges may not be stable. HSE06 often makes so wide a gap too narrow, by a few tenths of an eV or, in the widest, by over 2 eV, so levels may lie further from one edge or both than is given, and one just inside the true gap may be missed."], "on_the_method": {"known_error": "Only two deep acceptors' levels were checked, which were 0.06 and 0.13 eV deeper than measured."}}, "run_times": {"this_property": ["Our DFT code, r²SCAN single point (10 atoms, 4×4×4 k-mesh): 9 s on 4 vCPUs (Intel Xeon).", "Our DFT code, HSE06 single point with band energies (10 atoms, 50 k-points, bands at 1 k-point): 34 s on 16 vCPUs (Intel Xeon).", "Our DFT code, r²SCAN single point with band energies (10 atoms, 5×5×5 k-mesh, bands at 4 k-points): 14 s on 4 vCPUs (Intel Xeon).", "Our DFT code, r²SCAN DFPT Γ-point phonons, permittivity and Born charges with their ground state (10 atoms, 4×4×4 k-mesh): 2.7 min on 16 vCPUs (Intel Xeon).", "pydefect, finite-size charge corrections, 21 runs: 2 to 3 s each on 4 vCPUs, summing to 49 s.", "Its runs, timed or not, include those on the perfect crystal, and the semilocal search for the defect's structures."]}}